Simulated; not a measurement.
{"formula": "Y3SiS2", "space_group": "P-3m1", "property": "optical response and colour of a metal", "method": {"name": "r²SCAN", "program": "dft", "known_error": "In our tests on 21 metals, its reflectance near 633 nm missed the measured one by 4 percentage points in the median, but by 19 to 28 in copper, TiN and AuAl₂, and in an earlier test by 38 in VN."}, "notes": ["The spectrum is that of independent particles, without local fields or spin–orbit coupling. The free electrons' damping isn't calculated, but taken as 0.1 eV. The transitions between bands are smeared by 0.1 eV, and their lifetimes, which would smooth peaks and dips, are left out.", "A reflectance is a flat surface's at normal incidence, and the colour is that of its mirror reflection in daylight. They and ε are means over polarisations. The film is free-standing and has that mean ε, and the sunlight is AM1.5G. The sphere is far smaller than the wavelength, and a value for a range is a mean over photon energy.", "The lowest plasmon is taken as the first energy at which ε₁ rises through zero with an ε₂ under 2, or under 5 if that zero is sharp. The strongest peak of energy loss can lie far higher. Over 8 eV ε₁ often grazes zero, so the plasmon can be many eV wide, and another zero could have counted. Its energy hasn't been tested against measurement."], "caution": "The crystal's structure or ground state is in some doubt; see the notes after the results.", "structure": {"cell": {"a": 4.013, "c": 9.769}, "sites": [["Y", "1a", 0, 0, 0], ["Y", "2d", "1/3", "2/3", 0.337], ["Si", "1b", 0, 0, 0.5], ["S", "2d", "1/3", "2/3", 0.8413]], "relaxed_in": "r²SCAN", "starting_structure": "a guess, made by putting other elements into another crystal's structure, and relaxing or resizing it with learned potentials"}, "values": {"unscreened_plasma_energy_of_free_electrons_eV": 3.99, "least_unscreened_plasma_energy_over_polarisations_eV": 3.9, "polarisation_of_plasmon_and_onset": "none, as they are those of the mean ε", "lowest_plasmon_eV": 16.87, "interband_onset_eV": null, "reflectance_percent": {"450 nm": 30, "550 nm": 34, "633 nm": 38, "650 nm": 38}, "permittivity_at_633_nm": {"ε1": 1.9, "ε2": 9.6}, "interband_ε2": {"0.5 eV": 6.9, "0.75 eV": 10, "1 eV": 9.2, "1.25 eV": 7.7, "1.5 eV": 7.8, "2 eV": 9.1, "3 eV": 6.8, "5 eV": 5.9}, "colour_CIELAB": {"L*": 65, "a*": 3, "b*": 6, "C*": 7}, "sunlight_absorbed_by_an_opaque_piece_percent": 58, "daylight_through_a_10_nm_film_percent": 48, "width_of_hyperbolic_range_eV": 0.0, "absorption_of_a_small_sphere_in_water_um2_per_um3": {"400 to 700 nm": 21, "700 to 1350 nm": 13}, "mean_interband_ε2_from_800_to_2500_nm": 8.5}, "ground_state": {"method": "r²SCAN", "program": "dft", "energy_above_hull_meV_per_atom": 67, "magnetic_order": "none"}, "notes_on_the_results": {"notes": ["The free electrons' plasma energy is 3.99 eV (4.0 across c and 3.9 along c). The mean ε₁ first rises through zero at 1.32 eV, but with an ε₂ of 8.2 that is too damped to count as a plasmon. The lowest zero that is sharp, or has little loss, is the plasmon at 16.87 eV.", "Up to 8 eV, the mean ε₂ of the transitions between bands has local peaks of 10 at 0.8 eV, 9.8 at 1.8 eV and 7.6 at 7.0 eV. It is already over 1 at 0.3 eV, the lowest energy that is looked at, so no onset is given. A clear window, in which it stays under 1 just above the plasmon, is looked for only where the plasmon lies under 5 eV.", "Between 0.5 and 5 eV, a small sphere of it in water absorbs with its most prominent peak at 3.56 eV, where its cross-section for each volume is 37 μm² per μm³ and ε is 0.11 + 5.6i for the polarisation that absorbs most. The sphere's plasmon needs ε₁ near −3.5 and a small ε₂.", "From 7.43 eV to 7.53 eV, ε₁ is negative for one polarisation and positive for another. But to count as hyperbolic it has to be larger in size than ε₂ in both, and no such range is 0.05 eV wide. Within that stretch it comes nearest at 7.48 eV, where ε is −0.58 + 6.8i across c and 0.08 + 5.7i along c.", "The remaining notes are on the crystal's structure and ground state.", "The crystal lies 67 meV per atom above another structure of this formula, one from the Materials Project in space group Immm."]}, "run_times": {"this_property": ["r²SCAN single point with independent-particle optics (6 atoms, 605 k-points, 80 bands, k·p interpolation between the k-points): 88 s on 4 vCPUs (Intel Xeon)."]}}